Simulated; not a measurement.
{"formula": "Ca2Y2Pt3", "space_group": "R-3m", "property": "orbital make-up of the electronic states", "method": {"name": "r²SCAN, with Löwdin's projections of the states", "program": "our DFT code", "known_error": "In our tests on 61 crystals, our DFT code and VASP agreed within 0.05 eV on a centre and 1 point on a share nine times in ten, but another choice of orbitals often changes a share by 10 to 60% of itself, and typically moves a centre by 0.1 eV, or by 0.3 for an early metal's d and 0.7 for a metal's p."}, "notes": ["Our DFT code projects the states on free atoms' orbitals, made orthogonal by Löwdin's method, and our own script averages over energy, so counts and shares are approximate.", "A shell's centre is the mean energy of the middle 80% of its filled states, over all its element's atoms, and its marks are the means around their 10% and 90% points. Its count includes its share of the bonds, so a formally empty shell has one too.", "Energies are from the Fermi level, and states are counted down to −12 eV, or −17 for Y 4d. A shell may have gaps between its marks, so its centre is a mean and needn't be a level. Weight in a distant band can pull a mark far out, and the centre too.", "Densities of states are of both spins, and are converged to about 5%, except beside narrow peaks and in dips. Those at the Fermi level are averaged over about 0.1 eV, so beside a steep edge they take in its tail.", "The rest of the states lies in shells that aren't named, such as most elements' outer s, or in no orbital, as between the atoms. Most metals' empty p shells aren't projected on, so their neighbours' counts and shares take in part of that weight.", "The empty d shell of Ca is projected on for the shares, and not for the counts.", "The d shells of Ca and Y are wide enough to take in part of the neighbours' states, so their weight in the filled states and at the Fermi level can be too high.", "These states are calculated without spin–orbit coupling, which would split Pt 5d."], "structure": {"cell": {"a": 4.862, "c": 24.273}, "sites": [["Ca", "6c", 0, 0, 0.1268], ["Y", "6c", 0, 0, 0.3765], ["Pt", "3a", 0, 0, 0], ["Pt", "6c", 0, 0, 0.2555]], "relaxed_in": "r²SCAN", "starting_structure": "a calculated one from the Alexandria database"}, "values": {"filled_shells": {"Y 4d": {"electrons_per_atom": 2.1, "centre_eV": -2.74, "lower_mark_eV": -4.7, "upper_mark_eV": -0.2}, "Pt 5d": {"electrons_per_atom": 9.2, "centre_eV": -3.31, "lower_mark_eV": -4.2, "upper_mark_eV": -2.3}}, "states_at_the_fermi_level_per_eV_per_atom": 0.65, "mean_states_per_eV_per_atom_in_ranges_from_the_fermi_level": {"−1.5 to 0 eV": 0.37, "−0.3 to 0 eV": 0.68, "0 to 0.3 eV": 0.53, "0 to 1.5 eV": 0.56}, "shares_at_the_fermi_level_percent": {"Y 4d": 38, "Ca 3d": 20, "Pt 5d": 8, "the rest": 34}, "states_at_the_fermi_level_per_eV_per_atom_of_its_element": {"Ca 3d": 0.46, "Y 4d": 0.86, "Pt 5d": 0.12}}, "ground_state": {"method": "r²SCAN", "program": "our DFT code", "energy_above_hull_meV_per_atom": 50, "magnetic_order": "none"}, "notes_on_the_results": {"notes": ["Within 1.5 eV of the Fermi level the density of states, per eV and atom and averaged over about 0.1 eV, is highest (0.97) at the upper end of that range. Within 1.5 eV of the Fermi level it is lowest (0.12) at the lower end of that range."]}, "run_times": {"this_property": ["Our DFT code, r²SCAN single point with density of states, 2 runs (7 atoms, 9×9×9 k-mesh, 16×16×16 k-mesh for the density of states): 23 to 24 s each on 16 vCPUs (AMD EPYC).", "Of these, the runs added for the analysis of the shells (methods run: r²SCAN) used 6.1 vCPU-minutes.", "Of these, the runs added for the analysis of the Fermi level (methods run: r²SCAN) used 6.4 vCPU-minutes.", "A calculation may also rest on runs that weren't added for it."]}}